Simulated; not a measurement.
{"fragment": "SiH4", "formula": "SiH4", "face": "Rh(100)", "about": "Part of a network of reactions for the thermal atomic layer deposition of Rh on itself. The slab was cut from the crystal at rev-vdW-DF2's lattice (a = 3.811 Å), and is 7.6 Å thick, with its lowest 60% of atoms held. In rev-vdW-DF2 its surface energy is 14% above that of the lowest face that was tried, (111). In rev-vdW-DF2's tests of this slab with Cl, CO and an adatom, a finer k-mesh than the energies' moved an energy of adsorption by up to 0.01 eV (0.6%), a wider cell (where the site was the same) by 0.007 eV (0.4%), and more held layers by 0.02 eV (1.1%), where the percentages are of those energies' mean size.", "method": "Plane-wave PAW DFT. rev-vdW-DF2 made the structures and vibrations, from starts that learned potentials proposed, and r²SCAN+rVV10, optB88-vdW and RPBE are single points on those structures. optB88-vdW is close kin to rev-vdW-DF2, so their agreement shows little, and RPBE has no dispersion, so it binds large fragments too weakly. A star marks what is adsorbed. Each fragment is alone in its cell on a clean face, where a film that grows is crowded and rough. Energies are electronic, with no zero-point energy unless they say so. The slab is Rh80, with its lowest 48 atoms held, in a cell of 1.16 nm² by 25 Å, with a dipole correction. Its k-mesh is 2×2 shifted for structures and 3×3 for energies, which are extrapolated from a Gaussian smearing of 0.2 eV. Each energy had a search for lower electronic states. rev-vdW-DF2's also tested for a magnet, and the other methods have spin only where it found one. Free molecules and solids were relaxed in rev-vdW-DF2 too, in cells and meshes of their own, and each method has one cutoff for them and the slab. Atoms count as bonded within 1.22 times the sum of their covalent radii plus 0.1 Å, and hollows of different stacking aren't told apart. Wavenumbers are with the slab held still, so by the reduced mass the stretch of a bond to one of its atoms is too low, by up to about half where that atom is much the lighter.", "search": "The learned potential PET-MAD relaxed 32 starts, which were made by bringing the free molecule down onto the face, so a form that lies behind a barrier isn't among them. Another learned potential relaxed 96 more starts. DFT relaxed 2 of the proposed structures.", "known_errors": ["Against 9 binding energies of H, O and small molecules on Ru, Rh and Ir, derived from measurements, the mean absolute error was 0.33 eV (29% of the mean size) in rev-vdW-DF2, 0.49 (43%) in r²SCAN+rVV10, 0.33 (29%) in optB88-vdW and 0.29 (25%) in RPBE. In rev-vdW-DF2, all of them were too strong. RPBE's error is mostly that of NH₃ and two alkanes, which it binds too weakly or not at all. In rev-vdW-DF2, 7 differences between them of over 0.2 eV (0.61 on average) were 25% off, and 100% had the right sign. So rev-vdW-DF2 missed our pass mark (0.2 eV and 25%, with differences under 50% off and 85% right in sign). Trends between faces are barely tested. No measured case had a halogen, a precursor or a large ligand, or was on Mo or a compound.", "A random 75 early fragments were searched again, about three times as hard and from another seed. In rev-vdW-DF2 that found a state over 0.1 eV lower (3% of a mean formation energy) in 6 of them, by at most 0.8 eV. The larger ones among them had had about 50 to 65 starts on PET-MAD, where later ones have 112."], "first_starts_that_became_something_else_on_PET-MAD": {"SiH* + 3 H*": 32}, "outcome": "No minimum was found in which it stays whole. In rev-vdW-DF2 the lowest of its starts relaxed to SiH* + 3 H*.", "run_times": ["a search for a fragment's poses with the learned potential PET-MAD (85 atoms): 225 s on 16 vCPUs (AMD EPYC).", "relaxations with a learned potential, and not DFT (85 atoms): 14 s on one shared H100.", "rev-vdW-DF2 relaxation of a slab, 3 runs (80 to 85 atoms): 67 to 615 s each on 16 vCPUs (AMD EPYC, Intel Xeon).", "rev-vdW-DF2 single point on a slab, with a search for lower electronic states, 2 runs (80 atoms): 36 to 509 s each on 16 vCPUs (AMD EPYC).", "r²SCAN+rVV10 single point on a slab, with a search for lower electronic states (80 atoms): 157 s on 16 vCPUs (AMD EPYC).", "optB88-vdW single point on a slab, with a search for lower electronic states (80 atoms): 129 s on 16 vCPUs (Intel Xeon).", "RPBE single point on a slab, with a search for lower electronic states (80 atoms): 153 s on 16 vCPUs (Intel Xeon)."]}